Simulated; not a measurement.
{"formula": "Zn3Te2Se", "space_group": "Cc", "property": "Bader charges", "method": {"name": "r²SCAN+rVV10, with Bader's analysis of the density", "program": "our DFT code", "known_error": "In our tests on over 100 crystals, our DFT code's and VASP's mean charges of an element differed by 0.01 e in the median, and by about 0.3 e at most, in perchlorates, where our DFT code's match a calculation with all the electrons."}, "notes": ["Sites are numbered by element in the order of the structure's list, and are given only where an element's atoms differ by 0.05 e or more.", "A Bader charge is not an oxidation state: in a salt it's usually smaller, and in an alloy it also counts how the atoms share the space.", "Our own script averages the atoms' charges, and gives any maximum of the density on a bond between two like atoms of a non-metal or metalloid to those atoms.", "The values leave out spin–orbit coupling.", "The remaining notes are on the crystal's structure and ground state.", "The gap in r²SCAN+rVV10 is typically 20 to 30% too narrow, by our tests.", "With spin–orbit coupling a gap in r²SCAN+rVV10 is usually too narrow, so it needn't be nearer the real one than the gap without."], "values": {"mean_charges_e": {"Zn": 0.67, "Te": -0.6, "Se": -0.82}, "charges_of_unlike_sites_e": {"Zn1": 0.72, "Zn2": 0.65, "Zn3": 0.65}, "mean_basin_volumes_Å3": {"Zn": 16.1, "Te": 38.5, "Se": 31.5}}, "structure": {"cell": {"a": 7.269, "b": 12.589, "c": 7.265, "beta": 109.43}, "sites": [["Zn", "4a", 0, 0.0752, 0], ["Zn", "4a", 0.0044, 0.2398, 0.5185], ["Zn", "4a", 0.0267, 0.4165, 0.0196], ["Te", "4a", 0.3846, 0.0845, 0.1371], ["Te", "4a", 0.3852, 0.253, 0.637], ["Se", "4a", 0.3853, 0.4199, 0.138]], "relaxed_in": "r²SCAN+rVV10", "starting_structure": "a calculated one from the Alexandria database"}, "ground_state": {"method": "r²SCAN+rVV10", "program": "our DFT code", "energy_above_hull_meV_per_atom": 13, "magnetic_order": "none"}, "run_times": {"this_property": ["Our DFT code, r²SCAN+rVV10 single point with Bader charges (12 atoms, 5×5×5 k-mesh): 12 s on 16 vCPUs (AMD EPYC)."]}}